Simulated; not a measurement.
{"material": "amorphous SiO₂/largely crystalline HfO₂ with an oxide layer of Be", "family": "dipole layers between amorphous silica and largely crystalline hafnia", "design": {"dopant": "Be", "codopant": null, "share": 50}, "added_cations_1e14_per_cm2": {"Be": 7.26}, "method": "Learned potentials made this structure. NEP89 quenched the two films, and PET-MAD relaxed them, and then, with every mass set to 25 u, melted the middle of the stack at 5000 K, held it at 3200 K for 4.5 ps, cooled it to 1400 K in 9 ps and then to 100 K, and relaxed it. r²SCAN at 500 eV (PAW, Γ point, dipole correction) then relaxed it for up to 12 steps, towards 0.12 eV/Å. Atoms tagged 0 stayed where the potentials put them, and those tagged 2 moved as one body. The undoped stacks' and crystalline oxides' values were calculated beforehand in the DFT code, with the same PAW files. A threshold shift is the vacuum step of a blank, which is the same stack with a layer of HfO₂, less this stack's.", "check_against_measurements": "This method missed its check: for six elements, differences between mean shifts were 0.32 V off, where 0.25 was allowed and predicting no change gives 0.44. That supports a large change's direction, and not its size. The other quantities are unchecked. No measured shift was compared for Be.", "limits": "There is no silicon channel, gate metal or fixed charge, and the layer was put at the interface by hand. The potentials have no explicit long-range electrostatics. PET-MAD's energies favour large dipoles more than r²SCAN's do, so it probably exaggerates differences between layers. The slab's free faces can set its gap. The melt's height is fixed by an assumed volume for each oxide, which the added thickness mostly repeats.", "note": "This is one small glass. Its step scatters from glass to glass by 0.6 to 1.2 V, depending on the layer, so only the mean of many is a prediction. A state's shares are as the DFT code divides it among the atoms, and another division would give other shares.", "zero_of_the_shifts": "The blank only adds HfO₂ to HfO₂, which should shift nothing, yet its vacuum step lies 0.26 ± 0.05 V from that of the stack with no layer, for an unknown cause. So the zero of these shifts is unsure by about that much, and those from the blank were mostly more negative than the measured ones.", "threshold_shift_of_all_cells_V": {"mean": 0.151, "standard_error": 0.078, "cells": 127, "mean_from_the_stack_with_no_layer": 0.411}, "r2SCAN": {"vacuum_step_hafnia_less_silica_eV": -1.726, "slab_gap_eV": 4.234, "highest_filled_state_shares": {"Si": 0.03, "O": 0.94, "Hf": 0.01, "Be": 0.02}, "lowest_empty_state_shares": {"Si": 0.0, "O": 0.39, "Hf": 0.61, "Be": 0.0}, "threshold_shift_V": -0.127, "largest_force_left_eV_per_angstrom": 0.03, "dopants": {"Be": {"effective_coordination_number": 3.18, "oxygen_bond_angstrom": 1.57, "share_of_its_oxygens_on_Si": 0.39, "share_of_its_oxygens_on_Hf": 0.61}}, "Si_O_Si_bridges": 44, "oxygens_on_one_Si": 8, "O_O_bonds": 0}, "structure_from_the_learned_potentials": {"cell_angstrom": [10.5, 10.5, 28.0], "elements": "Si Si Si O O O O O Si O O O O O O O O O Si O Si O O O Si O O O O O Si O Si O O Si Si O Si Si Si O O O Si O O O Si O O Si O Si Si O O O O O O O O Si O O O Si Si O Si Si Hf O O Hf Hf O Hf O O O O O O Hf O Hf O Hf Hf O O Hf Hf O O O O Hf O O Hf O O O O Hf Hf Hf O Hf O O O O O Hf O O O O O Hf O Hf Hf O Hf O O O Hf O Hf O O O O O Hf O O O Be Be Be O O Be O O O O Be Be Be Be O O", "tags": "1010001100100101101101001010101101011000111101100110110100011001010110001221222122211212222212121222111211211122111121211121212211112222212111211111111111111111", "positions_angstrom": [[4.951, 8.782, 11.343], [5.356, 6.507, 6.086], [5.548, 1.607, 9.47], [4.18, 5.397, 5.925], [1.628, 4.806, 5.854], [1.114, 8.47, 8.02], [4.434, 2.083, 10.586], [2.743, 1.308, 12.606], [8.049, 5.33, 6.298], [6.78, 2.412, 8.751], [8.244, 0.622, 12.463], [6.089, 2.103, 6.234], [2.906, 4.525, 8.15], [8.845, 3.125, 11.683], [0.042, 10.028, 6.222], [10.082, 1.047, 10.721], [4.806, 1.619, 17.134], [6.75, 5.894, 5.493], [3.063, 5.574, 9.373], [6.164, 9.354, 12.254], [1.043, 8.726, 6.428], [5.526, 8.176, 9.942], [2.514, 9.02, 5.869], [9.442, 9.755, 8.554], [0.641, 1.731, 9.699], [4.476, 9.098, 7.772], [4.203, 7.506, 11.997], [7.927, 3.803, 6.807], [0.874, 9.927, 13.09], [8.487, 1.21, 7.003], [9.849, 4.119, 10.88], [2.088, 1.15, 10.064], [0.017, 8.71, 9.178], [0.136, 4.972, 12.019], [3.513, 2.834, 6.213], [9.414, 1.646, 12.072], [8.81, 7.259, 14.151], [0.571, 7.324, 5.768], [4.574, 1.642, 6.586], [4.758, 7.742, 8.606], [3.317, 1.002, 11.089], [0.138, 1.984, 13.161], [6.44, 0.61, 10.425], [3.873, 9.976, 11.063], [0.358, 5.767, 6.207], [0.477, 3.309, 10.017], [0.487, 9.049, 10.689], [5.62, 6.753, 7.669], [9.351, 6.058, 8.733], [1.744, 5.775, 10.281], [8.965, 4.964, 9.843], [4.083, 9.208, 6.192], [4.309, 5.293, 10.404], [1.468, 5.88, 11.872], [9.804, 0.37, 7.426], [9.636, 7.4, 9.506], [4.896, 7.964, 5.467], [0.142, 5.61, 7.828], [4.504, 1.344, 8.19], [5.838, 1.373, 13.005], [1.099, 4.477, 14.464], [0.369, 1.413, 8.13], [4.37, 0.25, 5.768], [4.392, 5.887, 11.936], [9.456, 5.36, 5.472], [1.223, 7.332, 12.464], [3.315, 7.041, 8.773], [0.303, 8.676, 12.298], [6.673, 0.402, 12.058], [8.207, 6.273, 7.619], [3.06, 4.377, 6.526], [7.349, 2.369, 7.215], [2.669, 7.367, 17.008], [9.87, 5.16, 22.477], [6.373, 7.967, 22.532], [7.881, 4.584, 18.45], [1.124, 9.118, 22.101], [9.872, 10.41, 22.478], [8.121, 3.868, 22.106], [2.677, 2.374, 15.039], [1.122, 7.648, 20.71], [1.12, 5.124, 20.519], [2.871, 5.161, 22.472], [5.995, 3.739, 18.514], [0.977, 5.962, 16.894], [2.872, 1.285, 21.002], [8.423, 8.322, 18.054], [8.124, 9.117, 22.105], [6.369, 2.718, 22.533], [6.371, 1.281, 21.007], [1.121, 3.868, 22.1], [8.119, 2.397, 20.719], [6.392, 6.28, 18.846], [2.873, 6.535, 21.002], [9.818, 2.13, 17.036], [4.63, 10.374, 20.52], [8.655, 0.499, 16.668], [2.873, 7.971, 22.528], [4.627, 5.125, 20.521], [4.622, 3.868, 22.103], [2.809, 6.386, 18.787], [3.211, 9.268, 17.669], [2.816, 2.417, 17.09], [8.122, 7.648, 20.716], [4.358, 3.285, 13.58], [2.568, 6.487, 15.172], [8.121, 5.121, 20.522], [1.27, 10.217, 18.334], [9.737, 7.16, 17.048], [6.674, 7.437, 17.09], [4.624, 7.649, 20.714], [9.87, 1.282, 21.005], [2.876, 3.786, 18.718], [9.914, 0.734, 18.866], [5.596, 5.432, 12.819], [6.131, 9.295, 17.7], [8.121, 10.372, 20.523], [3.119, 4.478, 14.64], [6.371, 5.158, 22.479], [8.071, 5.98, 13.599], [1.142, 0.934, 16.845], [2.848, 1.034, 18.856], [1.12, 10.374, 20.518], [8.044, 10.258, 18.309], [9.875, 7.97, 22.528], [4.681, 0.037, 18.349], [4.625, 9.118, 22.103], [1.12, 2.397, 20.711], [0.962, 4.7, 18.481], [3.868, 4.254, 16.492], [6.512, 1.109, 18.859], [0.798, 8.476, 17.43], [6.373, 6.532, 21.006], [4.622, 2.399, 20.713], [9.871, 6.533, 21.004], [6.372, 10.408, 22.481], [2.873, 10.411, 22.471], [7.638, 2.942, 16.959], [2.87, 2.721, 22.526], [4.723, 6.805, 16.947], [4.488, 5.072, 18.321], [9.66, 3.566, 18.58], [9.872, 2.72, 22.53], [6.911, 3.642, 14.278], [5.818, 2.785, 13.59], [0.977, 5.919, 15.185], [6.902, 5.05, 13.549], [10.187, 6.849, 15.015], [9.346, 8.245, 12.941], [7.904, 3.273, 15.39], [7.949, 7.899, 15.437], [9.898, 6.171, 18.877], [1.03, 3.357, 17.003], [8.065, 5.82, 16.92], [1.267, 0.845, 13.073], [3.472, 2.058, 13.763], [6.228, 2.372, 17.708], [0.1, 3.277, 14.258], [9.44, 3.045, 15.237], [2.899, 5.352, 12.572]]}, "structure_after_r2SCAN": {"cell_angstrom": [10.5, 10.5, 28.0], "elements": "Si Si Si O O O O O Si O O O O O O O O O Si O Si O O O Si O O O O O Si O Si O O Si Si O Si Si Si O O O Si O O O Si O O Si O Si Si O O O O O O O O Si O O O Si Si O Si Si Hf O O Hf Hf O Hf O O O O O O Hf O Hf O Hf Hf O O Hf Hf O O O O Hf O O Hf O O O O Hf Hf Hf O Hf O O O O O Hf O O O O O Hf O Hf Hf O Hf O O O Hf O Hf O O O O O Hf O O O Be Be Be O O Be O O O O Be Be Be Be O O", "tags": "1010001100100101101101001010101101011000111101100110110100011001010110001221222122211212222212121222111211211122111121211121212211112222212111211111111111111111", "positions_angstrom": [[4.936, 8.702, 11.324], [5.356, 6.507, 6.086], [5.56, 1.573, 9.455], [4.18, 5.397, 5.925], [1.628, 4.806, 5.854], [1.114, 8.47, 8.02], [4.448, 2.018, 10.586], [2.703, 1.144, 12.507], [8.049, 5.33, 6.298], [6.78, 2.412, 8.751], [8.246, 0.517, 12.386], [6.089, 2.103, 6.234], [2.906, 4.525, 8.15], [8.826, 3.042, 11.625], [0.042, 10.028, 6.222], [10.095, 0.984, 10.661], [4.618, 1.282, 16.963], [6.75, 5.894, 5.493], [3.05, 5.574, 9.362], [6.151, 9.268, 12.229], [1.043, 8.726, 6.428], [5.545, 8.101, 9.946], [2.514, 9.02, 5.869], [9.442, 9.755, 8.554], [0.662, 1.708, 9.682], [4.476, 9.098, 7.772], [4.162, 7.452, 11.999], [7.927, 3.803, 6.807], [0.831, 9.821, 13.142], [8.487, 1.21, 7.003], [9.818, 4.073, 10.851], [2.113, 1.103, 9.972], [0.017, 8.71, 9.178], [0.076, 4.956, 11.976], [3.513, 2.834, 6.213], [9.396, 1.558, 11.995], [8.726, 7.069, 13.984], [0.571, 7.324, 5.768], [4.574, 1.642, 6.586], [4.758, 7.742, 8.606], [3.319, 0.911, 11.009], [0.109, 1.855, 13.089], [6.445, 0.538, 10.374], [3.879, 9.891, 10.97], [0.358, 5.767, 6.207], [0.492, 3.275, 10.037], [0.497, 9.028, 10.692], [5.62, 6.753, 7.669], [9.351, 6.058, 8.733], [1.71, 5.772, 10.236], [8.955, 4.926, 9.807], [4.083, 9.208, 6.192], [4.277, 5.261, 10.405], [1.412, 5.842, 11.818], [9.804, 0.37, 7.426], [9.637, 7.396, 9.51], [4.896, 7.964, 5.467], [0.142, 5.61, 7.828], [4.504, 1.344, 8.19], [5.832, 1.256, 12.955], [0.974, 4.233, 14.372], [0.369, 1.413, 8.13], [4.37, 0.25, 5.768], [4.311, 5.83, 11.943], [9.456, 5.36, 5.472], [1.211, 7.282, 12.442], [3.315, 7.041, 8.773], [0.274, 8.61, 12.284], [6.672, 0.305, 12.003], [8.207, 6.273, 7.619], [3.06, 4.377, 6.526], [7.349, 2.369, 7.215], [2.487, 7.051, 16.893], [9.668, 4.764, 22.307], [6.171, 7.571, 22.362], [7.698, 4.233, 18.279], [0.921, 8.722, 21.931], [9.67, 10.014, 22.308], [7.918, 3.472, 21.936], [2.512, 2.091, 14.877], [0.92, 7.252, 20.541], [0.918, 4.728, 20.349], [2.668, 4.765, 22.302], [5.806, 3.381, 18.36], [0.797, 5.632, 16.743], [2.67, 0.889, 20.832], [8.211, 7.957, 17.91], [7.921, 8.721, 21.935], [6.166, 2.322, 22.363], [6.168, 0.885, 20.838], [0.919, 3.472, 21.93], [7.917, 2.001, 20.549], [6.217, 5.917, 18.674], [2.67, 6.138, 20.832], [9.628, 1.771, 16.874], [4.428, 9.978, 20.35], [8.468, 0.14, 16.506], [2.67, 7.575, 22.358], [4.425, 4.729, 20.351], [4.42, 3.472, 21.933], [2.616, 6.02, 18.642], [3.008, 8.941, 17.513], [2.63, 2.083, 16.929], [7.92, 7.251, 20.546], [4.271, 3.1, 13.517], [2.411, 6.242, 15.052], [7.918, 4.725, 20.352], [1.074, 9.879, 18.163], [9.543, 6.827, 16.889], [6.491, 7.092, 16.916], [4.422, 7.253, 20.544], [9.667, 0.886, 20.835], [2.687, 3.427, 18.551], [9.718, 0.374, 18.7], [5.441, 5.34, 12.901], [5.935, 8.951, 17.517], [7.919, 9.976, 20.353], [2.981, 4.267, 14.523], [6.169, 4.762, 22.31], [7.994, 5.844, 13.313], [0.947, 0.588, 16.67], [2.656, 0.681, 18.685], [0.918, 9.978, 20.348], [7.841, 9.894, 18.135], [9.672, 7.574, 22.358], [4.493, -0.308, 18.17], [4.423, 8.722, 21.933], [0.917, 2.001, 20.541], [0.77, 4.344, 18.308], [3.692, 3.943, 16.361], [6.316, 0.759, 18.688], [0.596, 8.13, 17.318], [6.171, 6.136, 20.836], [4.42, 2.003, 20.543], [9.669, 6.137, 20.834], [6.17, 10.012, 22.311], [2.671, 10.015, 22.301], [7.448, 2.598, 16.798], [2.667, 2.324, 22.356], [4.537, 6.474, 16.825], [4.313, 4.727, 18.169], [9.468, 3.199, 18.413], [9.67, 2.324, 22.36], [6.825, 3.531, 14.182], [5.74, 2.661, 13.515], [0.835, 5.658, 15.067], [6.82, 4.926, 13.451], [10.064, 6.59, 14.863], [9.303, 8.137, 12.868], [7.769, 3.044, 15.28], [7.832, 7.598, 15.302], [9.677, 5.789, 18.702], [0.844, 3.01, 16.837], [7.879, 5.461, 16.731], [1.253, 0.733, 13.075], [3.409, 1.862, 13.67], [6.038, 2.022, 17.549], [-0.005, 3.046, 14.202], [9.29, 2.776, 15.116], [2.814, 5.262, 12.52]]}, "run_times": ["melt and quench of 2 cells with the learned potential PET-MAD, 64 runs (160 atoms): 2,552 to 5,423 s each on 4 vCPUs (AMD EPYC, Intel Xeon).", "r²SCAN relaxation, 127 runs (160 atoms): 100 to 763 s each on 16 vCPUs (AMD EPYC, Intel Xeon).", "HSE06 single point, 4 runs (160 atoms): 381 to 795 s each on 16 vCPUs (AMD EPYC, Intel Xeon)."]}